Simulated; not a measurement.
{"formula": "CaNb2O6", "space_group": "Pbcn", "property": "the electronic permittivity and Born charges in a chosen functional, on the same structure", "method": {"name": "the electrons' response, starting from the crystal as relaxed in r²SCAN", "program": "our DFT code", "settings": {"functional": "hse06"}, "run_in": "HSE06", "by_quantity": ["birefringence: HSE06, on the structure from r²SCAN, of the electrons alone, at long wavelengths; in size", "electronic permittivity: HSE06, on the structure from r²SCAN", "refractive index: HSE06, on the structure from r²SCAN, of the electrons alone, at long wavelengths"], "in_general": "Perturbation theory in the chosen functional, with no U, gives the electrons' response to a uniform field, with local fields and exchange and correlation. The structure and magnetic order stay the ground state's, so a difference between functionals is the electrons' alone. Against about 20 crystals' measurements, the mean permittivity in PBEsol was typically 10% high, in r²SCAN 4% high and in HSE06 2% off, more at narrow gaps. Our DFT code, or in a repeat VASP, gives the permittivity and the Born charges, and our own scripts impose the crystal's symmetry and the charges' sum rule, and take square roots for the indices."}, "caution": "Some of these results are doubtful; see the notes after them.", "structure": {"cell": {"a": 15.001, "b": 5.784, "c": 5.218}, "sites": [["Ca", "4c", 0, 0.2221, 0.25], ["Nb", "8d", 0.1651, 0.3138, 0.7009], ["O", "8d", 0.0884, 0.0986, 0.5954], ["O", "8d", 0.0997, 0.4304, 0.9916], ["O", "8d", 0.243, 0.3599, 0.3766]], "relaxed_in": "r²SCAN", "starting_structure": "a measured one from the Crystallography Open Database"}, "values": {"electronic_permittivity_in_HSE06": 4.12, "refractive_index_in_HSE06": 2.03, "birefringence_in_HSE06": 0.102}, "notes_on_the_results": {"notes": ["Our DFT code calculated the response to a field by perturbation theory in HSE06, on the structure from r²SCAN. The field's k-mesh was a little too coarse. So the response is corrected by two thirds of the change that r²SCAN shows from that mesh to a converged one, since HSE06's electronic permittivity changed by about that share in our tests. Uncorrected, its mean is 4.11.", "Electronic permittivity ε∞, with the ions held: 3.97 along a, 4.00 along b and 4.39 along c, with a mean of 4.12. Well below the gap and above the vibrations, the mean gives a refractive index of 2.030, and the birefringence is 0.102.", "Born charges in e, as means over directions: Ca +2.88 (principal values +2.47, +2.50 and +3.67), Nb +5.68 (principal values +4.65, +5.78 and +6.61), O1 −2.10 (principal values −3.75, −1.45 and −1.10), O2 −2.51 (principal values −4.12, −2.11 and −1.31), O3 −2.50 (principal values −4.46, −2.19 and −0.86)."], "on_the_method": {"caveats": ["Our DFT code calculated the response to a field by perturbation theory in HSE06, on the structure from r²SCAN. The field's k-mesh was a little too coarse. So the response is corrected by two thirds of the change that r²SCAN shows from that mesh to a converged one, since HSE06's electronic permittivity changed by about that share in our tests."]}}, "run_times": {"this_calculation": ["Our DFT code, HSE06 single point (36 atoms, 9 k-points): 1.7 min on 16 vCPUs (AMD EPYC).", "Our DFT code, HSE06 DFPT permittivity and Born charges with their ground state (36 atoms, 9 k-points): 19 min on 16 vCPUs (AMD EPYC).", "Our DFT code, r²SCAN DFPT permittivity and Born charges with their ground state, 2 runs (36 atoms): 54 s (9 k-points) and 5.3 min (24 k-points, 96-point k-mesh for the field's response in a reduced basis) on 16 vCPUs (AMD EPYC).", "Together these used 7.2 vCPU-hours."]}}